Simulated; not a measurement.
{"formula": "ZrRhBi", "space_group": "F-43m", "property": "Pockels effect", "method": {"name": "r²SCAN perturbation theory for χ⁽²⁾, the Raman tensors, the Born charges and the vibrations at Γ, in a clamped cell at 0 K and at low optical frequency", "program": "The DFT code, with our own scripts for combining those by Veithen, Gonze and Ghosez's formula", "known_error": "In our tests on three crystals whose gaps in r²SCAN are under 1.5 eV, CdSe's r was 0.9 times the measured one, GaAs's 1.4 times, and CuCl's had the wrong sign."}, "notes": ["r is in Voigt's notation, with x, y and z along a, b and c. Symmetry gives the entries that aren't listed, and all change sign in the inverted crystal.", "Each largest value is over all polarisations of the light and directions of the field. The field's sense, which isn't given, is the one that makes r positive, and its parts' signs follow that.", "A field E changes the refractive index n by −n³rE/2.", "A direction in square brackets is a lattice vector's.", "If spin–orbit coupling, which this response leaves out, makes the real gap narrower than r²SCAN's is without it, the electrons' response is probably larger, and if it closes or inverts the gap these values don't hold.", "The tests that give the known error had no compound of Bi."], "caution": "The crystal's structure or ground state is in some doubt; see the notes after the results.", "structure": {"cell": {"a": 6.406}, "sites": [["Zr", "4a", 0, 0, 0], ["Rh", "4c", 0.25, 0.25, 0.25], ["Bi", "4b", 0.5, 0.5, 0.5]], "relaxed_in": "r²SCAN", "starting_structure": "a calculated one, made by putting other elements into a structure from the Materials Project or the Crystallography Open Database and relaxing it with the learned potential PET-OMat"}, "values": {"largest_r_pm_per_V": 1.62, "largest_n3r_pm_per_V": 117, "largest_n3r_over_the_permittivity_along_the_field_pm_per_V": 4.84, "of_the_largest_r": {"light_polarised": "along [111]", "field": "along [111]", "electrons_part_pm_per_V": 3.18, "ions_part_pm_per_V": -1.56, "clamped_permittivity_along_the_field": 24.1, "vibrations_that_give_most": [{"frequency_cm-1": 192, "part_pm_per_V": -1.57, "kinetic_energy": "56% on Rh and 43% on Zr"}]}, "r_pm_per_V": {"r41": 1.41}, "electrons_parts_pm_per_V": {"r41": 2.75}, "ions_parts_pm_per_V": {"r41": -1.35}, "refractive_index": 4.161}, "ground_state": {"method": "r²SCAN", "program": "dft", "energy_above_hull_meV_per_atom": 0, "magnetic_order": "none"}, "notes_on_the_results": {"notes": ["The electrons' response keeps r²SCAN's own gap, which is about 1.2 eV on its k-mesh, though a mesh can miss the band edges. The cell is clamped, as above its acoustic resonances, so the part that a piezoelectric strain adds is left out.", "The product n³r is largest for about the same light and field as r.", "The ratio of n³r to the clamped permittivity along the field is largest for about the same light and field as r.", "The remaining notes are on the crystal's structure and ground state.", "Spin–orbit coupling narrows the gap in r²SCAN little, if at all. In our tests on such compounds of Pb, Bi or Po, that gap was typically 20 to 30% narrower than HSE06's, which may itself be too wide."]}, "run_times": {"this_property": ["r²SCAN DFPT Raman tensors and χ⁽²⁾ with their ground state (3 atoms, 5×5×5 k-mesh, 8×8×8 k-mesh for the density and further k-points of its own for the field's response): 40 s on 16 vCPUs (AMD EPYC).", "r²SCAN DFPT Γ-point phonons, permittivity and Born charges with their ground state (3 atoms, 7×7×7 k-mesh, further k-points of its own for the field's response): 22 s on 4 vCPUs (Intel Xeon 6975P-C).", "Together these used 12 vCPU-minutes."]}}